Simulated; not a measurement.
{"material": "Fddd RuAl₂(101) on Cmcm BaCu₄S₃(010)", "family": "junctions of semiconductors and insulators", "design": {"substrate": "BaCu4S3", "film": "RuAl2", "fit": 1}, "method": "One abrupt interface between two stoichiometric slabs in vacuum, at 0 K, with the film strained to the substrate. Indices are on the axes of each space group's standard setting. Each crystal was relaxed beforehand in r²SCAN+rVV10 in VASP. The learned potential PET-MAD ranked its faces and endings, and with D3 chose the arrangement, and but for magnetic metals and some other magnets set the film's thinning and inner displacements and each slab's far face, which DFT holds as they are. r²SCAN+rVV10 in our DFT code (PAW, 480 eV, dipole correction) relaxed up to 6 Å on each side of the interface, and the same atoms of each slab alone, for up to three pairs of endings. The values are those of the pair with the highest work of separation less the cost of its two cuts, which is the potential's less what the bare slabs gain in DFT. Band edges are those of the unstrained bulk crystals in HSE06, plus any spin–orbit shift from r²SCAN in VASP, lined up by the atoms' potentials in each slab's middle, and followed to the interface along any field there.", "check_against_measurements": {"summary": "The valence offsets were compared with published measurements on 103 pairs, whatever face was measured, and the conduction offsets on 40, many of them derived from measured gaps. They were 0.91 and 0.93 eV off (root mean square). Half of the valence offsets were within 0.38 eV, but 19 missed by over 1 eV, and the worst by 3.9 eV. Sorted afterwards, those with a face that is said to be made neutral by a partly filled plane, or with a warning of a field, did no better than predicting no change, and those with a gap of over 6 eV were about 1.2 eV off. The work and the dipole are unchecked. About a fifth of the library was added after this comparison: most of its magnets, ordered alloys and semimetals, every crystal of over 24 atoms, and those with Pr, Nd or a noble gas.", "properties": {"valence offset": {"bar": "missed, with a mean error in a change of 0.92 eV, against a bar of 0.35 and 1.76 for predicting no change", "least_change_taken_as_resolved": "0.95 eV"}, "conduction offset": {"bar": "missed, with a mean error in a change of 0.70 eV, against a bar of 0.35 and 1.42 for predicting no change", "least_change_taken_as_resolved": "0.95 eV"}}}, "known_limit": "Our DFT code often warns that a k-mesh, which is shifted off Γ, lacks the crystal's symmetry. For 107 bulk crystals with that warning, the HSE06 gaps were within 0.1 eV of VASP's. Its effect on the slabs is untested.", "warnings": ["Nothing tests how far the two crystals would react in time, or whether this interface could be grown. Other faces, endings or oxygen contents can give very different values."], "caution": "Some of these results are doubtful; see the notes after them.", "substrate": {"formula": "BaCu4S3", "space_group": "Cmcm", "lattice_lengths_A": [3.927, 14.27, 10.082], "face": "(010)", "cells_in_the_ending": 1, "outer_planes_before_relaxing": "Ba, S₂ at 1.5 Å, Cu₂ at 2.3 Å, S at 2.8 Å (the cut goes through a plane of Ba₂, and leaves it partly filled, with Ba)", "on_the_relaxed_bare_face": "each element's outermost atom lies at a depth of 0.0 Å for Ba, 0.4 Å for S and 1.2 Å for Cu", "hse06_gap_eV": 0.87, "r2scan_rvv10_gap_without_spin_orbit_coupling_eV": 0.17, "spin_orbit_coupling_included": true, "bare_ionisation_energy_eV": 3.29, "bare_electron_affinity_eV": 2.42}, "film": {"formula": "RuAl2", "space_group": "Fddd", "lattice_lengths_A": [4.699, 7.963, 8.772], "face": "(101)", "cells_in_the_ending": 1, "outer_planes_before_relaxing": "Ru₂Al₄, Ru₂Al₄ at 2.1 Å", "on_the_relaxed_bare_face": "each element's outermost atom lies at a depth of 0.0 Å for Al and 0.3 Å for Ru", "note": "The lattice lengths are the unstrained crystal's, and the bare levels the strained film's.", "hse06_gap_eV": 0.59, "r2scan_rvv10_gap_without_spin_orbit_coupling_eV": 0.18, "spin_orbit_coupling_included": true, "bare_ionisation_energy_eV": 4.59, "bare_electron_affinity_eV": 3.99}, "fit": "2 cells of RuAl₂(101) on 2 of BaCu₄S₃(010), with [010] along [100], in 79.2 Å² and 260 atoms; the film is strained by +1.3% and −1.4% in the plane and +0.0% along its normal", "values": {"valence_offset_eV": 0.55, "conduction_offset_eV": 0.27, "work_of_separation_J_per_m2": 1.2, "shortest_distance_across_A": 2.41, "interface_dipole_eV": 1.85, "alignment": "staggered (type II), with the lower conduction edge in BaCu₄S₃ and the higher valence edge in RuAl₂"}, "standard_errors": {"valence_offset_eV": 0.2, "conduction_offset_eV": 0.2, "interface_dipole_eV": 0.2}, "definitions": {"valence_offset_eV": "The film's valence edge less the substrate's.", "conduction_offset_eV": "The film's conduction edge less the substrate's.", "work_of_separation_J_per_m2": "The energy to part the interface into two relaxed slabs, with the film still strained.", "shortest_distance_across_A": "The shortest distance between an atom of the substrate and one of the film.", "interface_dipole_eV": "How far joining raises the film's levels against the substrate's, from where a common vacuum level puts them.", "standard_errors": "Rough allowances for tied endings, a field in a slab, charge in r²SCAN's bands or a semimetal's gap on the k-mesh. They aren't statistical, and leave out the method's own error."}, "search": ["the learned potential PET-MAD, with D3's dispersion, relaxed 32 placings, and has a work of separation of 1.38 J/m² for this one", "BaCu₄S₃ ends, before relaxing and in one cell of its face, in Ba, S₂ at 1.5 Å, Cu₂ at 2.3 Å, S at 2.8 Å (the cut goes through a plane of Ba₂, and leaves it partly filled, with Ba)", "RuAl₂ ends, before relaxing and in one cell of its face, in Ru₂Al₄, Ru₂Al₄ at 2.1 Å"], "other_endings": [], "bonding": "shortest distance across 2.41 Å (Al–S, the film's atom first); contacts within 1.17 times their covalent radii and 0.7 Å of both atoms' shortest: Al–S 2.5 per nm² at 2.41–2.44 Å, Al–Cu 12.6 per nm² at 2.48–2.94 Å, Ru–Cu 6.3 per nm² at 2.59–2.92 Å, Ru–Ba 1.3 per nm² at 2.82 Å, Al–Ba 2.5 per nm² at 3.40–3.46 Å", "structure": {"cell_A": [[7.854, 0.0, 0.0], [0.0, 10.082, 0.0], [0.0, 0.0, 64.0]], "symbols": "Ba S S Cu Cu S Cu Cu Cu Cu S Cu Cu S S Ba Ba S S Cu Cu S Cu Cu Cu Cu S Cu Cu S S Ba Ba S S Cu Cu S Cu Cu Cu Cu S Cu Cu S S Ba Ba S S Cu Cu S Cu Cu Cu Cu S Cu Cu S S Ba Ba S S Cu Cu S Cu Cu Cu Cu S Cu Cu S S Ba Ba S S Cu Cu S Cu Cu Cu Cu S Cu Cu S S Ba Ba S S Cu Cu S Cu Cu Cu Cu S Cu Cu S S Ba Ba S S Cu Cu S Cu Cu Cu Cu S Cu Cu S S Ba Ru Ru Al Al Al Al Ru Ru Al Al Al Al Ru Ru Al Al Al Al Ru Ru Al Al Al Al Ru Ru Al Al Al Al Ru Ru Al Al Al Al Ru Ru Al Al Al Al Ru Ru Al Al Al Al Ru Ru Al Al Al Al Ru Ru Al Al Al Al Ru Ru Al Al Al Al Ru Ru Al Al Al Al Ru Ru Al Al Al Al Ru Ru Al Al Al Al Ru Ru Al Al Al Al Ru Ru Al Al Al Al Ru Ru Al Al Al Al Ru Ru Al Al Al Al Ru Ru Al Al Al Al Ru Ru Al Al Al Al Ru Ru Al Al Al Al Ru Ru Al Al Al Al", "substrate_atoms": 128, "positions_from_the_learned_potential_A": [[1.96, 7.56, 7.15], [7.85, 9.79, 7.64], [7.85, 5.33, 7.64], [1.96, 0.53, 8.39], [1.96, 4.51, 8.39], [1.96, 2.52, 9.42], [3.93, 6.29, 9.72], [3.93, 8.84, 9.72], [7.85, 3.77, 9.91], [7.85, 1.28, 9.91], [1.96, 7.56, 10.49], [1.96, 9.84, 11.14], [1.96, 5.28, 11.13], [0.0, 0.51, 12.02], [0.0, 4.53, 12.02], [0.0, 7.56, 13.39], [1.96, 2.52, 13.48], [1.96, 9.57, 14.86], [1.96, 5.55, 14.86], [0.0, 0.22, 15.68], [0.0, 4.82, 15.68], [0.0, 2.52, 16.18], [1.96, 6.32, 16.98], [1.96, 8.8, 16.98], [1.96, 3.76, 17.03], [1.96, 1.28, 17.03], [0.0, 7.56, 17.83], [3.93, 9.86, 18.33], [3.93, 5.26, 18.33], [1.96, 0.51, 19.15], [1.96, 4.53, 19.15], [1.96, 7.56, 20.52], [3.93, 2.52, 20.62], [0.0, 9.57, 21.99], [0.0, 5.55, 21.99], [1.96, 0.22, 22.81], [1.96, 4.82, 22.81], [1.96, 2.52, 23.31], [3.93, 6.32, 24.12], [3.93, 8.8, 24.12], [0.0, 3.76, 24.16], [0.0, 1.28, 24.16], [1.96, 7.56, 24.97], [1.96, 9.86, 25.47], [1.96, 5.26, 25.47], [3.93, 0.51, 26.29], [3.93, 4.53, 26.29], [0.0, 7.56, 27.66], [1.96, 2.52, 27.75], [1.96, 9.57, 29.13], [1.96, 5.55, 29.13], [0.36, 8.75, 30.63], [7.78, 5.5, 30.32], [0.04, 2.61, 30.42], [1.9, 6.57, 31.26], [2.78, 8.98, 31.3], [1.99, 3.92, 30.97], [1.46, 0.92, 30.98], [3.98, 7.22, 31.97], [4.08, 8.87, 33.98], [3.73, 6.33, 34.11], [2.02, 0.07, 33.16], [2.22, 4.63, 33.32], [4.07, 2.17, 33.04], [5.89, 7.56, 7.15], [3.92, 9.79, 7.64], [3.92, 5.33, 7.64], [5.89, 0.53, 8.39], [5.89, 4.51, 8.39], [5.89, 2.52, 9.42], [7.85, 6.29, 9.72], [0.01, 8.84, 9.72], [3.92, 3.77, 9.91], [3.92, 1.28, 9.91], [5.89, 7.56, 10.49], [5.89, 9.84, 11.14], [5.89, 5.28, 11.13], [3.93, 0.51, 12.02], [3.93, 4.53, 12.02], [3.93, 7.56, 13.39], [5.89, 2.52, 13.48], [5.89, 9.57, 14.86], [5.89, 5.55, 14.86], [3.93, 0.22, 15.68], [3.93, 4.82, 15.68], [3.93, 2.52, 16.18], [5.89, 6.32, 16.98], [5.89, 8.8, 16.98], [5.89, 3.76, 17.03], [5.89, 1.28, 17.03], [3.93, 7.56, 17.83], [7.85, 9.86, 18.33], [7.85, 5.26, 18.33], [5.89, 0.51, 19.15], [5.89, 4.53, 19.15], [5.89, 7.56, 20.52], [7.85, 2.52, 20.62], [3.93, 9.57, 21.99], [3.93, 5.55, 21.99], [5.89, 0.22, 22.81], [5.89, 4.82, 22.81], [5.89, 2.52, 23.31], [7.85, 6.32, 24.12], [7.85, 8.8, 24.12], [3.93, 3.76, 24.16], [3.93, 1.28, 24.16], [5.89, 7.56, 24.97], [5.89, 9.86, 25.47], [5.89, 5.26, 25.47], [7.85, 0.51, 26.29], [7.85, 4.53, 26.29], [3.93, 7.56, 27.66], [5.89, 2.52, 27.75], [5.89, 9.57, 29.13], [5.89, 5.55, 29.13], [3.98, 0.48, 29.81], [3.98, 5.49, 30.3], [3.9, 2.71, 30.16], [5.88, 5.91, 32.02], [5.44, 8.75, 31.2], [5.9, 3.76, 30.62], [6.69, 0.73, 30.94], [7.75, 7.18, 32.14], [0.26, 8.91, 33.9], [0.95, 6.41, 34.02], [6.13, 10.05, 33.15], [5.68, 4.74, 34.01], [0.05, 2.55, 33.53], [1.89, 1.12, 56.51], [7.83, 8.69, 56.51], [7.21, 1.11, 56.84], [2.52, 8.67, 56.85], [4.36, 1.23, 56.72], [5.37, 8.79, 56.71], [5.83, 0.04, 54.57], [3.9, 7.6, 54.57], [3.23, 10.08, 54.67], [6.5, 7.56, 54.67], [0.56, 0.08, 54.61], [1.32, 7.64, 54.61], [1.92, 9.01, 52.52], [7.81, 1.44, 52.52], [7.19, 9.0, 52.57], [2.55, 1.43, 52.57], [4.52, 9.05, 52.56], [5.22, 1.48, 52.56], [5.85, 7.89, 50.48], [3.89, 0.33, 50.48], [3.28, 7.89, 50.49], [6.46, 0.33, 50.49], [0.59, 7.89, 50.48], [1.29, 0.33, 50.48], [1.93, 1.73, 48.41], [7.81, 9.29, 48.41], [7.2, 1.72, 48.41], [2.54, 9.29, 48.41], [4.52, 1.73, 48.41], [5.22, 9.29, 48.41], [5.85, 0.6, 46.34], [3.89, 8.16, 46.34], [3.28, 0.6, 46.34], [6.46, 8.16, 46.34], [0.59, 0.6, 46.34], [1.29, 8.16, 46.34], [1.93, 9.56, 44.27], [7.81, 2.0, 44.27], [7.2, 9.56, 44.27], [2.54, 2.0, 44.27], [4.52, 9.56, 44.27], [5.22, 2.0, 44.27], [5.85, 8.44, 42.2], [3.89, 0.87, 42.2], [3.28, 8.43, 42.2], [6.46, 0.87, 42.2], [0.59, 8.44, 42.2], [1.29, 0.87, 42.2], [1.94, 2.28, 40.16], [7.81, 9.83, 40.16], [7.2, 2.28, 40.12], [2.52, 9.82, 40.13], [4.54, 2.25, 40.15], [5.2, 9.8, 40.14], [5.85, 1.12, 38.13], [3.87, 8.73, 38.1], [3.25, 1.16, 38.1], [6.46, 8.72, 38.02], [0.61, 1.09, 38.1], [1.3, 8.67, 38.04], [1.91, 0.07, 36.05], [7.81, 7.62, 36.17], [7.21, 0.06, 35.9], [2.5, 7.7, 35.78], [4.37, 0.03, 36.08], [5.35, 7.61, 35.87], [1.89, 6.17, 56.51], [7.83, 3.65, 56.51], [7.21, 6.15, 56.84], [2.52, 3.63, 56.85], [4.36, 6.27, 56.72], [5.37, 3.75, 56.71], [5.83, 5.08, 54.57], [3.9, 2.56, 54.57], [3.23, 5.04, 54.67], [6.5, 2.52, 54.67], [0.56, 5.12, 54.61], [1.32, 2.6, 54.61], [1.92, 3.96, 52.52], [7.81, 6.48, 52.52], [7.19, 3.96, 52.57], [2.55, 6.48, 52.57], [4.52, 4.0, 52.56], [5.22, 6.53, 52.56], [5.85, 2.85, 50.48], [3.89, 5.37, 50.48], [3.28, 2.85, 50.49], [6.46, 5.37, 50.49], [0.59, 2.85, 50.48], [1.29, 5.37, 50.48], [1.93, 6.77, 48.41], [7.81, 4.25, 48.41], [7.2, 6.76, 48.41], [2.54, 4.25, 48.41], [4.52, 6.77, 48.41], [5.22, 4.25, 48.41], [5.85, 5.64, 46.34], [3.89, 3.12, 46.34], [3.28, 5.64, 46.34], [6.46, 3.12, 46.34], [0.59, 5.64, 46.34], [1.29, 3.12, 46.34], [1.93, 4.52, 44.27], [7.81, 7.04, 44.27], [7.2, 4.51, 44.27], [2.54, 7.04, 44.27], [4.52, 4.52, 44.27], [5.22, 7.04, 44.27], [5.85, 3.39, 42.2], [3.89, 5.92, 42.2], [3.28, 3.39, 42.2], [6.46, 5.91, 42.2], [0.59, 3.4, 42.2], [1.29, 5.91, 42.2], [1.92, 7.31, 40.15], [7.81, 4.8, 40.14], [7.19, 7.32, 40.12], [2.56, 4.82, 40.12], [4.51, 7.28, 40.11], [5.23, 4.78, 40.12], [5.81, 6.19, 38.02], [3.92, 3.67, 38.1], [3.21, 6.26, 37.99], [6.52, 3.75, 38.02], [0.57, 6.15, 38.05], [1.33, 3.66, 38.1], [1.95, 5.08, 36.03], [0.01, 2.56, 36.25], [7.24, 5.17, 35.8], [2.6, 2.57, 36.03], [4.44, 5.01, 36.06], [5.37, 2.44, 36.12]], "relaxed_positions_A": [[1.96, 7.56, 7.15], [7.85, 9.79, 7.64], [7.85, 5.33, 7.64], [1.96, 0.53, 8.39], [1.96, 4.51, 8.39], [1.96, 2.52, 9.42], [3.93, 6.29, 9.72], [3.93, 8.84, 9.72], [7.85, 3.77, 9.91], [7.85, 1.28, 9.91], [1.96, 7.56, 10.49], [1.96, 9.84, 11.14], [1.96, 5.28, 11.13], [0.0, 0.51, 12.02], [0.0, 4.53, 12.02], [0.0, 7.56, 13.39], [1.96, 2.52, 13.48], [1.96, 9.57, 14.86], [1.96, 5.55, 14.86], [0.0, 0.22, 15.68], [0.0, 4.82, 15.68], [0.0, 2.52, 16.18], [1.96, 6.32, 16.98], [1.96, 8.8, 16.98], [1.96, 3.76, 17.03], [1.96, 1.28, 17.03], [0.0, 7.56, 17.83], [3.93, 9.86, 18.33], [3.93, 5.26, 18.33], [1.96, 0.51, 19.15], [1.96, 4.53, 19.15], [1.96, 7.56, 20.52], [3.93, 2.52, 20.62], [0.0, 9.57, 21.99], [0.0, 5.55, 21.99], [1.96, 0.22, 22.81], [1.96, 4.82, 22.81], [1.96, 2.52, 23.31], [3.93, 6.32, 24.12], [3.93, 8.8, 24.12], [0.0, 3.76, 24.16], [0.0, 1.28, 24.16], [1.96, 7.56, 24.97], [1.96, 9.86, 25.47], [1.96, 5.26, 25.47], [3.93, 0.51, 26.29], [3.93, 4.53, 26.29], [0.0, 7.56, 27.66], [1.96, 2.52, 27.75], [1.96, 9.57, 29.13], [1.96, 5.55, 29.13], [0.39, 8.76, 30.68], [7.79, 5.53, 30.31], [0.03, 2.6, 30.42], [1.92, 6.43, 31.45], [2.81, 8.88, 31.23], [1.99, 3.91, 30.95], [1.52, 0.94, 30.97], [4.02, 7.21, 32.03], [4.28, 8.8, 34.0], [3.71, 6.3, 34.18], [2.09, 0.09, 33.04], [2.2, 4.61, 33.23], [4.14, 2.22, 33.05], [5.89, 7.56, 7.15], [3.92, 9.79, 7.64], [3.92, 5.33, 7.64], [5.89, 0.53, 8.39], [5.89, 4.51, 8.39], [5.89, 2.52, 9.42], [7.85, 6.29, 9.72], [0.01, 8.84, 9.72], [3.92, 3.77, 9.91], [3.92, 1.28, 9.91], [5.89, 7.56, 10.49], [5.89, 9.84, 11.14], [5.89, 5.28, 11.13], [3.93, 0.51, 12.02], [3.93, 4.53, 12.02], [3.93, 7.56, 13.39], [5.89, 2.52, 13.48], [5.89, 9.57, 14.86], [5.89, 5.55, 14.86], [3.93, 0.22, 15.68], [3.93, 4.82, 15.68], [3.93, 2.52, 16.18], [5.89, 6.32, 16.98], [5.89, 8.8, 16.98], [5.89, 3.76, 17.03], [5.89, 1.28, 17.03], [3.93, 7.56, 17.83], [7.85, 9.86, 18.33], [7.85, 5.26, 18.33], [5.89, 0.51, 19.15], [5.89, 4.53, 19.15], [5.89, 7.56, 20.52], [7.85, 2.52, 20.62], [3.93, 9.57, 21.99], [3.93, 5.55, 21.99], [5.89, 0.22, 22.81], [5.89, 4.82, 22.81], [5.89, 2.52, 23.31], [7.85, 6.32, 24.12], [7.85, 8.8, 24.12], [3.93, 3.76, 24.16], [3.93, 1.28, 24.16], [5.89, 7.56, 24.97], [5.89, 9.86, 25.47], [5.89, 5.26, 25.47], [7.85, 0.51, 26.29], [7.85, 4.53, 26.29], [3.93, 7.56, 27.66], [5.89, 2.52, 27.75], [5.89, 9.57, 29.13], [5.89, 5.55, 29.13], [3.98, 0.46, 29.82], [3.97, 5.47, 30.3], [3.9, 2.7, 30.16], [5.92, 5.9, 32.03], [5.53, 8.72, 31.24], [5.92, 3.78, 30.63], [6.71, 0.72, 30.96], [7.77, 7.19, 32.18], [0.46, 9.0, 34.07], [0.95, 6.4, 34.1], [6.18, 10.02, 33.18], [5.69, 4.78, 34.08], [0.06, 2.52, 33.52], [1.88, 1.11, 56.62], [7.82, 8.67, 56.62], [7.2, 1.09, 56.95], [2.5, 8.65, 56.95], [4.34, 1.21, 56.82], [5.35, 8.77, 56.81], [5.82, 0.03, 54.67], [3.89, 7.59, 54.67], [3.22, 10.06, 54.77], [6.49, 7.54, 54.77], [0.55, 0.07, 54.71], [1.3, 7.63, 54.71], [1.91, 8.99, 52.62], [7.8, 1.43, 52.62], [7.17, 8.98, 52.67], [2.53, 1.42, 52.67], [4.5, 9.03, 52.66], [5.2, 1.47, 52.66], [5.84, 7.87, 50.59], [3.87, 0.31, 50.59], [3.26, 7.87, 50.59], [6.45, 0.31, 50.59], [0.58, 7.87, 50.59], [1.28, 0.31, 50.59], [1.91, 1.71, 48.51], [7.8, 9.27, 48.51], [7.19, 1.7, 48.52], [2.52, 9.27, 48.52], [4.5, 1.71, 48.51], [5.21, 9.27, 48.51], [5.84, 0.58, 46.44], [3.87, 8.15, 46.44], [3.26, 0.58, 46.45], [6.45, 8.15, 46.45], [0.58, 0.59, 46.44], [1.28, 8.15, 46.44], [1.91, 9.54, 44.37], [7.8, 1.98, 44.37], [7.19, 9.54, 44.38], [2.52, 1.98, 44.38], [4.5, 9.54, 44.37], [5.21, 1.98, 44.37], [5.84, 8.42, 42.3], [3.87, 0.86, 42.3], [3.26, 8.41, 42.3], [6.45, 0.86, 42.3], [0.58, 8.42, 42.3], [1.28, 0.86, 42.3], [1.92, 2.27, 40.25], [7.8, 9.81, 40.25], [7.18, 2.27, 40.22], [2.51, 9.81, 40.24], [4.52, 2.24, 40.25], [5.2, 9.79, 40.24], [5.83, 1.12, 38.22], [3.86, 8.72, 38.2], [3.24, 1.17, 38.2], [6.44, 8.73, 38.13], [0.59, 1.09, 38.22], [1.29, 8.66, 38.15], [1.86, 0.11, 36.21], [7.79, 7.66, 36.22], [7.2, 0.09, 36.04], [2.47, 7.75, 35.81], [4.32, 0.01, 36.15], [5.28, 7.58, 36.04], [1.88, 6.15, 56.62], [7.82, 3.63, 56.62], [7.2, 6.13, 56.95], [2.5, 3.61, 56.95], [4.34, 6.25, 56.82], [5.35, 3.73, 56.81], [5.82, 5.07, 54.67], [3.89, 2.55, 54.67], [3.22, 5.02, 54.77], [6.49, 2.5, 54.77], [0.55, 5.11, 54.71], [1.3, 2.59, 54.71], [1.91, 3.95, 52.62], [7.8, 6.47, 52.62], [7.17, 3.94, 52.67], [2.53, 6.46, 52.67], [4.5, 3.99, 52.66], [5.2, 6.51, 52.66], [5.84, 2.83, 50.59], [3.87, 5.35, 50.59], [3.26, 2.83, 50.59], [6.45, 5.35, 50.59], [0.58, 2.83, 50.59], [1.28, 5.35, 50.59], [1.91, 6.75, 48.51], [7.8, 4.23, 48.51], [7.19, 6.75, 48.52], [2.52, 4.23, 48.52], [4.5, 6.75, 48.51], [5.21, 4.23, 48.51], [5.84, 5.63, 46.44], [3.87, 3.11, 46.44], [3.26, 5.62, 46.45], [6.45, 3.1, 46.45], [0.58, 5.63, 46.44], [1.28, 3.1, 46.44], [1.91, 4.5, 44.37], [7.8, 7.02, 44.37], [7.19, 4.5, 44.38], [2.52, 7.02, 44.38], [4.5, 4.5, 44.37], [5.21, 7.02, 44.37], [5.84, 3.38, 42.3], [3.87, 5.9, 42.3], [3.26, 3.37, 42.3], [6.45, 5.9, 42.3], [0.58, 3.38, 42.3], [1.28, 5.9, 42.3], [1.9, 7.29, 40.23], [7.8, 4.79, 40.22], [7.17, 7.31, 40.22], [2.56, 4.81, 40.23], [4.48, 7.27, 40.21], [5.23, 4.77, 40.22], [5.8, 6.19, 38.1], [3.91, 3.67, 38.19], [3.18, 6.27, 38.07], [6.5, 3.75, 38.11], [0.53, 6.15, 38.14], [1.33, 3.67, 38.21], [1.92, 5.1, 36.14], [0.01, 2.59, 36.34], [7.22, 5.17, 35.91], [2.57, 2.6, 36.11], [4.42, 4.98, 36.15], [5.34, 2.42, 36.22]], "largest_force_eV_per_A": 0.054}, "notes_on_the_results": {"warnings": ["The slab of BaCu₄S₃ carries a field, by which its levels are put 0.26 eV higher at the interface than in its middle. The values are less sure for that.", "BaCu₄S₃'s bare levels, and so the dipole, are those of its partly filled plane, and may be far from a real surface's. So may the line-up, where the crystals hardly bond.", "Alone, the slab of RuAl₂ has states deep in its gap, as a face that isn't fully reconstructed does. Its bare levels, the dipole and the work may therefore be far from a real surface's, and so may the line-up where the crystals hardly bond.", "In r²SCAN's narrower gaps the two crystals' bands overlap, so charge that passes between them may make the offsets too small.", "The joined cell has rearranged, moving an atom of Cu in BaCu₄S₃ by 2.1 Å, and another search could end elsewhere.", "The calculated cell of BaCu₄S₃ differs in shape from its measured one by over 5%, so the fit and the strains may not be the real crystal's."]}, "run_times": ["structure search with the learned potential PET-MAD and D3 (260 atoms): 624 s on 16 vCPUs (AMD EPYC).", "r²SCAN+rVV10 potentials and edges of a bulk crystal in our DFT code, 2 runs (6 to 16 atoms): 6 to 7 s each on 16 vCPUs (AMD EPYC).", "HSE06 band edges of a bulk crystal in our DFT code, 2 runs (6 to 16 atoms): 11 to 12 s each on 16 vCPUs (AMD EPYC, Intel Xeon).", "r²SCAN+rVV10 relaxation of a slab in our DFT code, 3 runs (128 to 260 atoms): 174 to 1,652 s each on 16 vCPUs (Intel Xeon).", "r²SCAN+rVV10 single point of a slab in our DFT code, 3 runs (128 to 260 atoms): 90 to 976 s each on 16 vCPUs (Intel Xeon)."]}